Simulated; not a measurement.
{"material": "amorphous Si₀.₆Zr₀.₄O₁.₇₁N₀.₁₉ on 4H-SiC", "family": "amorphous insulators on GaN and silicon carbide", "design": {"channel": "4H-SiC", "host": "Si", "guest": "Zr", "share": 0.4, "nitrogen": 0.1}, "what": "band alignment of amorphous Si₀.₆Zr₀.₄O₁.₇₁N₀.₁₉ on 4H-SiC(0001)", "method": "The line-up is the mean of 10 stacks in r²SCAN, and the insulator's edges are the median of 6 vibrating cells in dielectric-dependent PBE0. All were quenched with the learned potential PET-MAD. The channel's edges are HSE06's, with spin–orbit coupling. The code is our DFT code, but for the channel's lattice and spin–orbit shift and the permittivity, which are VASP's. The interfaces are abrupt, with no interlayer. A stack has a gap if r²SCAN gives it over 0.3 eV at its one k-point. The others are averaged in, and the barriers are unsound if they are the majority. The optical permittivity is from r²SCAN in VASP.", "check_against_measurements": {"summary": "Barriers for holes were compared with 18 photoemission values from three groups, mostly of simple oxides on GaN. A change of insulator within one group's values was 0.63 eV off, against 1.03 eV for predicting no change, but among the metal oxides alone it was hardly better than predicting no change. Barriers for electrons failed the same check (1.6 eV off, no better than no change), and oxynitrides, the interface's own dipole and the other properties are unchecked.", "properties": {"barrier for holes": {"bar": "missed, with an error in a change of 0.63 eV, where 0.5 was allowed and predicting no change gives 1.03", "least_change_taken_as_resolved": "0.65 eV"}}, "failed": {"barrier for electrons": "an error in a change of 1.63 eV, against a bar of 0.50 and 1.60 for predicting no change"}}, "known_limit": "Against 12 measured cases on GaN and SiC, ten of this method's conduction edges were within about 0.8 eV, as often high as low. MgO's was about 3 eV too low, and that of an oxide of Al and Ti 1.5 eV too high. So a change in the barrier for electrons between insulators was no better than predicting none.", "caveats": ["By our own rule, a cell is partly crystallised if its cations' strongest Bragg peak is over half a perfect crystal's. Glassy ones have 0.15 to 0.4 of it, and some lie between.", "The hybrid's gaps of these glasses can miss those of real films by about 2 eV either way. Silica's is 9.9 eV against a measured 8.9 (Afanas'ev and Stesmans, 2000), and MgO's barriers on GaN are 2.3 eV for holes and 0.1 for electrons, against a measured 1.2 and 2.8 (Supardan and colleagues, 2019)."], "against_photoemission": "This very pair wasn't compared. In the check's SiO₂ on 4H-SiC, the insulator's conduction edge over the channel's valence edge is 0.13 eV above one group's measured value, and the barrier for holes is 0.88 eV above one group's measured value. Nitrogen moves the valence edge, and this design may miss by another amount.", "percent_of_stacks_with_a_gap": 100.0, "channel_gap_ev": 3.137, "values": {"electron_barrier_ev": 1.447, "hole_barrier_ev": 2.049, "insulator_gap_ev": 6.633, "density_g_cm3": 3.388, "optical_permittivity": 3.12}, "standard_errors_of_sampling": {"electron_barrier_ev": 0.188, "hole_barrier_ev": 0.139, "insulator_gap_ev": 0.157, "density_g_cm3": 0.055, "optical_permittivity": 0.042}, "partly_crystallised_but_counted_with_the_rest": {"stacks": "0 of 10", "cells_of_the_glass": "0 of 6"}, "definitions": "The barrier for holes is the channel's valence edge less the insulator's, and that for electrons is the insulator's conduction edge less the channel's. By our own rule, the glass's valence edge passes over one filled level for every 20 anions, which in oxides usually puts it 0.2 to 0.7 eV under the highest, and with nitrogen can put it further. Its conduction edge passes over up to as many empty levels that are spread over fewer than ten atoms.", "run_times": ["r²SCAN and HSE06 on the channel's crystal in our DFT code (8 atoms): 8 s on 16 vCPUs (Intel Xeon).", "melt, quench and vibrations of the glass with PET-MAD, 6 runs (110 atoms): 1,999 to 2,077 s each on 4 vCPUs (AMD EPYC).", "r²SCAN relaxation of the glass in our DFT code, 6 runs (110 atoms): 209 to 580 s each on 16 vCPUs (Intel Xeon).", "levels of the glass in our DFT code, once with HSE06 and twice with dielectric-dependent PBE0, 6 runs (110 atoms): 206 to 447 s each on 16 vCPUs (AMD EPYC, Intel Xeon).", "melt and quench of the insulator on the channel with PET-MAD, 10 runs (281 atoms): 1,031 to 1,779 s each on 16 vCPUs (AMD EPYC).", "r²SCAN relaxation of the stack in our DFT code, 10 runs (377 atoms): 197 to 498 s each on 16 vCPUs (AMD EPYC, Intel Xeon)."]}